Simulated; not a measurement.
{"material": "amorphous SiO₂/largely crystalline HfO₂ with an oxide layer of 50% Ac and 50% Tl, at 3.6×10¹⁴ cations/cm²", "family": "thinner and thicker dipole layers between amorphous silica and largely crystalline hafnia", "design": {"dopant": "Ac", "codopant": "Tl", "share": 50, "cations": 4}, "added_cations_1e14_per_cm2": {"Ac": 1.81, "Tl": 1.81}, "method": "Learned potentials made this structure. NEP89 quenched the two films, and PET-MAD relaxed them, and then, with every mass set to 25 u, melted the middle of the stack at 5000 K, held it at 3200 K for 4.5 ps, cooled it to 1400 K in 9 ps and then to 100 K, and relaxed it. r²SCAN at 500 eV (PAW, Γ point, dipole correction) then relaxed it for up to 12 steps, towards 0.12 eV/Å. Atoms tagged 0 stayed where the potentials put them, and those tagged 2 moved as one body. The undoped stacks' and crystalline oxides' values were calculated beforehand in the DFT code, with the same PAW files. A threshold shift is the vacuum step of a blank, which is the same stack with a layer of HfO₂, less this stack's. The blank's layer has as many cations as this one. What HSE06 adds to the blank is taken from a blank with eight. No cell was tested for whether bonds still join the silica to the hafnia.", "check_against_measurements": "At this dose the method failed its check. With La, Al and Y, mean shifts from the blank were 0.165 V off, where predicting no shift gives 0.166, though the three came out in the measured order. From the stack with no layer, which wasn't the check's zero, they were 0.05 V off. The measured values were interpolated or scaled from other doses, and the other elements and quantities are unchecked at this one. No measured shift was compared for Ac. No measured shift was compared for Tl.", "limits": "There is no silicon channel, gate metal or fixed charge, and the layer was put at the interface by hand. The potentials have no explicit long-range electrostatics. PET-MAD's energies favour large dipoles more than r²SCAN's do, so it probably exaggerates differences between layers. The slab's free faces can set its gap. The melt's height is fixed by an assumed volume for each oxide, which the added thickness mostly repeats.", "note": "This is one small glass. Its step scatters from glass to glass by 0.6 to 1.2 V, depending on the layer, so only the mean of many is a prediction. A state's shares are as the DFT code divides it among the atoms, and another division would give other shares.", "zero_of_the_shifts": "The blank only adds HfO₂ to HfO₂, which should shift nothing, yet its vacuum step lies 0.21 ± 0.05 V from that of the stack with no layer, for an unknown cause. So the zero of these shifts is unsure by about that much, and those from the blank were mostly more negative than the measured ones.", "threshold_shift_of_all_cells_V": {"mean": -0.551, "standard_error": 0.073, "cells": 127, "mean_from_the_stack_with_no_layer": -0.332}, "r2SCAN": {"vacuum_step_hafnia_less_silica_eV": -0.481, "slab_gap_eV": 4.029, "highest_filled_state_shares": {"Si": 0.0, "O": 0.6, "Hf": 0.03, "Ac": 0.01, "Tl": 0.35}, "lowest_empty_state_shares": {"Si": 0.01, "O": 0.41, "Hf": 0.56, "Ac": 0.01, "Tl": 0.02}, "threshold_shift_V": -0.751, "largest_force_left_eV_per_angstrom": 0.031, "dopants": {"Ac": {"effective_coordination_number": 5.88, "oxygen_bond_angstrom": 2.516, "share_of_its_oxygens_on_Si": 0.27, "share_of_its_oxygens_on_Hf": 0.73}, "Tl": {"effective_coordination_number": 2.59, "oxygen_bond_angstrom": 2.546, "share_of_its_oxygens_on_Si": 0.2, "share_of_its_oxygens_on_Hf": 0.8}}, "Si_O_Si_bridges": 47, "oxygens_on_one_Si": 2, "O_O_bonds": 0}, "structure_from_the_learned_potentials": {"cell_angstrom": [10.5, 10.5, 28.0], "elements": "Si Si O O Si O Si O Si Si O O O O O O Si O O Si O O Si O O O O O Si O O O O Si O O Si Si O O Si O Si Si O O Si Si O O O O O O Si O O O O O O O Si O O Si O Si Si O O Si O O O Hf Hf O Hf Hf O Hf Hf O O O O O O Hf O O O O O O O O O Hf Hf O O O Hf Hf O O O Hf O O O O Hf O Hf O O Hf Hf O Hf Hf Hf Hf O O O O O Hf O Hf O O O O O Hf O O O Hf O O O O Ac Tl Tl Ac", "tags": "10101111000111100010000110110000000110011110001110101001110001100001000111221222111212212211122122212112111212222121112212112121112222112121112211111111", "positions_angstrom": [[0.749, 4.02, 11.771], [3.743, 7.962, 6.112], [9.709, 7.777, 12.661], [6.683, 7.696, 8.007], [9.222, 6.39, 11.906], [1.227, 7.749, 9.474], [6.4, 8.477, 11.267], [2.724, 5.625, 9.172], [7.82, 4.75, 7.165], [2.595, 2.684, 7.442], [5.491, 1.182, 6.279], [2.31, 0.793, 12.416], [4.095, 2.794, 12.58], [6.289, 5.827, 14.63], [5.78, 9.65, 10.334], [7.615, 5.301, 8.684], [2.109, 6.927, 8.422], [10.08, 1.79, 8.278], [6.357, 7.072, 10.365], [6.416, 6.373, 8.892], [4.412, 10.348, 8.241], [3.906, 3.559, 7.761], [4.159, 0.345, 6.704], [7.765, 9.207, 11.82], [5.795, 7.794, 12.654], [9.396, 4.462, 7.002], [4.794, 0.27, 12.944], [4.248, 1.22, 10.495], [6.806, 7.455, 6.396], [1.114, 6.364, 7.29], [6.284, 1.548, 8.775], [2.072, 2.208, 8.878], [2.573, 7.153, 5.26], [4.028, 4.717, 8.882], [5.128, 5.672, 8.229], [0.373, 3.647, 10.225], [10.115, 7.965, 9.505], [6.64, 1.864, 7.21], [7.368, 5.939, 6.14], [2.311, 4.529, 11.936], [0.736, 1.099, 12.163], [10.26, 5.196, 12.289], [9.38, 9.236, 11.962], [9.496, 8.738, 6.468], [3.752, 9.564, 5.812], [1.523, 3.654, 6.768], [3.888, 1.205, 12.073], [0.578, 2.209, 9.459], [4.463, 4.115, 10.304], [0.493, 5.216, 5.072], [7.718, 5.957, 12.392], [6.892, 3.44, 6.932], [0.472, 2.652, 12.651], [9.544, 8.254, 8.029], [1.056, 6.641, 5.698], [9.381, 6.728, 10.306], [9.909, 9.255, 10.438], [0.473, 1.083, 10.582], [3.296, 7.754, 7.677], [2.926, 1.389, 6.551], [8.011, 1.134, 6.812], [10.17, 10.465, 12.733], [3.921, 4.222, 11.81], [10.473, 7.84, 5.515], [5.292, 7.533, 5.78], [9.605, 1.288, 6.784], [10.063, 10.273, 6.402], [5.25, 0.444, 9.485], [0.107, 3.94, 6.064], [7.954, 8.522, 5.925], [10.096, 2.412, 5.676], [6.212, 6.249, 13.094], [6.109, 2.4, 15.55], [8.537, 9.325, 19.093], [1.937, 4.077, 21.111], [8.656, 0.576, 22.493], [6.941, 2.261, 17.374], [4.655, 7.582, 20.917], [3.41, 0.578, 22.502], [6.07, 2.328, 21.392], [5.754, 7.625, 17.277], [1.678, 9.444, 17.398], [1.86, 2.323, 17.43], [9.907, 4.08, 20.906], [0.531, 2.329, 19.207], [9.906, 0.579, 20.91], [4.706, 2.331, 22.869], [3.267, 9.112, 18.716], [4.655, 0.582, 20.914], [0.823, 5.828, 21.392], [0.449, 0.601, 17.197], [0.7, 7.57, 17.292], [5.615, 0.326, 17.268], [9.904, 7.579, 20.907], [1.936, 7.58, 21.112], [5.813, 9.332, 19.314], [9.954, 2.331, 22.866], [7.514, 9.329, 22.916], [7.513, 5.824, 22.921], [7.118, 9.29, 17.708], [6.07, 9.328, 21.394], [0.521, 9.34, 19.234], [5.767, 2.324, 19.099], [2.263, 2.328, 22.928], [9.742, 7.563, 18.775], [9.634, 0.629, 18.76], [3.261, 6.048, 18.673], [2.264, 9.329, 22.927], [2.973, 4.055, 17.346], [3.408, 7.578, 22.504], [7.185, 0.578, 21.101], [4.656, 4.086, 20.917], [1.935, 0.578, 21.114], [2.52, 9.166, 15.636], [0.823, 2.328, 21.396], [3.267, 2.344, 19.042], [7.065, 5.881, 17.57], [5.836, 5.854, 19.284], [9.955, 9.324, 22.867], [8.659, 7.575, 22.493], [9.621, 4.038, 18.737], [7.512, 2.326, 22.915], [4.357, 0.562, 18.847], [4.526, 7.58, 18.859], [0.822, 9.327, 21.395], [1.685, 5.706, 17.342], [7.186, 4.078, 21.102], [8.122, 0.53, 17.203], [8.504, 2.338, 18.908], [2.752, 2.279, 15.507], [7.182, 7.576, 21.109], [3.408, 4.078, 22.503], [9.954, 5.826, 22.864], [8.658, 4.076, 22.491], [0.513, 5.804, 19.224], [2.955, 0.591, 17.409], [4.705, 5.829, 22.878], [8.278, 7.609, 17.217], [2.262, 5.829, 22.923], [4.35, 4.123, 18.833], [2.496, 5.926, 15.563], [8.51, 5.81, 18.971], [4.707, 9.331, 22.873], [6.068, 5.826, 21.4], [8.098, 4.089, 17.104], [5.571, 4.38, 17.266], [0.443, 4.051, 17.178], [4.891, 5.286, 12.581], [4.228, 4.221, 15.192], [2.183, 7.594, 13.859], [8.175, 3.604, 14.513], [4.17, 0.365, 15.214]]}, "structure_after_r2SCAN": {"cell_angstrom": [10.5, 10.5, 28.0], "elements": "Si Si O O Si O Si O Si Si O O O O O O Si O O Si O O Si O O O O O Si O O O O Si O O Si Si O O Si O Si Si O O Si Si O O O O O O Si O O O O O O O Si O O Si O Si Si O O Si O O O Hf Hf O Hf Hf O Hf Hf O O O O O O Hf O O O O O O O O O Hf Hf O O O Hf Hf O O O Hf O O O O Hf O Hf O O Hf Hf O Hf Hf Hf Hf O O O O O Hf O Hf O O O O O Hf O O O Hf O O O O Ac Tl Tl Ac", "tags": "10101111000111100010000110110000000110011110001110101001110001100001000111221222111212212211122122212112111212222121112212112121112222112121112211111111", "positions_angstrom": [[0.758, 3.98, 11.773], [3.743, 7.962, 6.112], [9.724, 7.734, 12.638], [6.683, 7.696, 8.007], [9.243, 6.35, 11.879], [1.24, 7.775, 9.46], [6.413, 8.468, 11.275], [2.719, 5.622, 9.156], [7.82, 4.75, 7.165], [2.595, 2.684, 7.442], [5.491, 1.182, 6.279], [2.325, 0.743, 12.415], [4.1, 2.766, 12.595], [6.4, 5.826, 14.578], [5.824, 9.64, 10.316], [7.615, 5.301, 8.684], [2.109, 6.927, 8.422], [10.08, 1.79, 8.278], [6.365, 7.075, 10.352], [6.416, 6.373, 8.892], [4.412, 10.348, 8.241], [3.906, 3.559, 7.761], [4.159, 0.345, 6.704], [7.768, 9.192, 11.858], [5.8, 7.755, 12.632], [9.396, 4.462, 7.002], [4.821, 0.267, 13.056], [4.273, 1.165, 10.557], [6.806, 7.455, 6.396], [1.114, 6.364, 7.29], [6.284, 1.548, 8.775], [2.072, 2.208, 8.878], [2.573, 7.153, 5.26], [4.028, 4.717, 8.882], [5.128, 5.672, 8.229], [0.354, 3.61, 10.229], [10.122, 7.955, 9.504], [6.64, 1.864, 7.21], [7.368, 5.939, 6.14], [2.312, 4.496, 11.909], [0.761, 1.054, 12.159], [10.264, 5.151, 12.28], [9.387, 9.201, 11.973], [9.496, 8.738, 6.468], [3.752, 9.564, 5.812], [1.523, 3.654, 6.768], [3.908, 1.163, 12.15], [0.582, 2.183, 9.469], [4.449, 4.108, 10.306], [0.493, 5.216, 5.072], [7.728, 5.924, 12.309], [6.892, 3.44, 6.932], [0.496, 2.607, 12.647], [9.544, 8.254, 8.029], [1.056, 6.641, 5.698], [9.421, 6.693, 10.279], [9.876, 9.234, 10.435], [0.504, 1.04, 10.572], [3.296, 7.754, 7.677], [2.926, 1.389, 6.551], [8.011, 1.134, 6.812], [10.183, 10.431, 12.727], [3.925, 4.187, 11.832], [10.473, 7.84, 5.515], [5.292, 7.533, 5.78], [9.605, 1.288, 6.784], [10.063, 10.273, 6.402], [5.253, 0.435, 9.501], [0.107, 3.94, 6.064], [7.954, 8.522, 5.925], [10.096, 2.412, 5.676], [6.243, 6.21, 13.046], [6.454, 2.431, 15.83], [8.9, 9.36, 19.394], [2.294, 4.111, 21.41], [9.013, 0.61, 22.791], [7.311, 2.285, 17.661], [5.012, 7.615, 21.216], [3.766, 0.612, 22.801], [6.427, 2.361, 21.691], [6.13, 7.641, 17.592], [2.053, 9.481, 17.682], [2.224, 2.352, 17.693], [10.264, 4.114, 21.205], [0.887, 2.361, 19.506], [10.263, 0.613, 21.209], [5.062, 2.365, 23.167], [3.634, 9.144, 19.0], [5.012, 0.616, 21.213], [1.18, 5.862, 21.691], [0.818, 0.633, 17.497], [1.068, 7.608, 17.6], [5.995, 0.358, 17.56], [10.261, 7.613, 21.206], [2.293, 7.614, 21.411], [6.179, 9.364, 19.61], [10.311, 2.364, 23.165], [7.871, 9.363, 23.215], [7.87, 5.858, 23.22], [7.486, 9.321, 18.014], [6.427, 9.362, 21.693], [0.888, 9.382, 19.527], [6.129, 2.372, 19.37], [2.62, 2.362, 23.226], [10.115, 7.599, 19.076], [10.006, 0.661, 19.055], [3.627, 6.09, 18.958], [2.621, 9.362, 23.226], [3.332, 4.093, 17.624], [3.765, 7.612, 22.803], [7.542, 0.612, 21.4], [5.012, 4.119, 21.216], [2.292, 0.612, 21.413], [2.858, 9.192, 15.91], [1.18, 2.362, 21.695], [3.634, 2.374, 19.312], [7.437, 5.906, 17.946], [6.186, 5.878, 19.602], [10.312, 9.358, 23.166], [9.016, 7.608, 22.792], [9.988, 4.06, 19.04], [7.869, 2.359, 23.214], [4.721, 0.595, 19.125], [4.882, 7.616, 19.163], [1.179, 9.361, 21.694], [2.039, 5.732, 17.647], [7.543, 4.112, 21.401], [8.499, 0.557, 17.495], [8.858, 2.368, 19.198], [3.047, 2.315, 15.779], [7.539, 7.61, 21.407], [3.765, 4.112, 22.802], [10.311, 5.859, 23.162], [9.015, 4.109, 22.79], [0.881, 5.832, 19.52], [3.341, 0.621, 17.667], [5.062, 5.863, 23.177], [8.651, 7.624, 17.541], [2.619, 5.862, 23.222], [4.714, 4.157, 19.106], [2.8, 5.989, 15.85], [8.883, 5.836, 19.321], [5.064, 9.364, 23.172], [6.425, 5.86, 21.698], [8.454, 4.132, 17.414], [5.922, 4.461, 17.531], [0.798, 4.079, 17.478], [4.906, 5.254, 12.584], [4.52, 4.288, 15.434], [2.293, 7.654, 14.192], [8.349, 3.761, 14.745], [4.529, 0.435, 15.452]]}, "run_times": ["melt and quench of 2 cells with the learned potential PET-MAD, 64 runs (152 atoms): 2,760 to 8,044 s each on 4 vCPUs (AMD EPYC).", "r²SCAN relaxation, 127 runs (152 atoms): 263 to 1,882 s each on 16 vCPUs (AMD EPYC, Intel Xeon).", "HSE06 single point, 4 runs (152 atoms): 665 to 1,235 s each on 16 vCPUs (AMD EPYC, Intel Xeon)."]}